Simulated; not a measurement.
{"step": "CCHCHCCHCO* → CHCCHCHC* + CO*", "face": "Rh(211)", "about": "Part of a network of reactions for the thermal atomic layer deposition of Rh on itself. The slab was cut from the crystal at rev-vdW-DF2's lattice (a = 3.811 Å), and is 8.4 Å thick, with its lowest 50% of atoms held. It has (111) terraces three atoms wide, between (100) steps. In rev-vdW-DF2's tests of this slab with Cl, CO and an adatom, a finer k-mesh than the energies' moved an energy of adsorption by up to 0.02 eV (1.3%), a wider cell (where the site was the same) by 0.006 eV (0.4%), and more held layers by 0.03 eV (1.7%), where the percentages are of those energies' mean size. The clean slab has no moment in rev-vdW-DF2, but r²SCAN+rVV10 has a magnetic state that is 2 meV an atom lower, which isn't used.", "method": "Plane-wave PAW DFT in our DFT code. rev-vdW-DF2 made the structures and vibrations, from starts that learned potentials proposed, and r²SCAN+rVV10, optB88-vdW and RPBE are single points on those structures. optB88-vdW is close kin to rev-vdW-DF2, so their agreement shows little, and RPBE has no dispersion, so it binds large fragments too weakly. A star marks what is adsorbed. Each fragment is alone in its cell on a clean face, where a film that grows is crowded and rough. Energies are electronic, with no zero-point energy unless they say so. The slab is Rh72, with its lowest 36 atoms held, in a cell of 1.07 nm² by 25 Å, with a dipole correction. Its k-mesh is 2×2 shifted for structures and 3×3 for energies, which are extrapolated from a Gaussian smearing of 0.2 eV. Each energy had a search for lower electronic states. rev-vdW-DF2's also tested for a magnet, and the other methods have spin only where it found one. Wavenumbers are with the slab held still, so by the reduced mass the stretch of a bond to one of its atoms is too low, by up to about half where that atom is much the lighter. Reactants and products are each at their lowest found, and apart, from runs that aren't among those timed here. Atoms count as bonded within 1.22 times the sum of their covalent radii plus 0.1 Å, and hollows of different stacking aren't told apart.", "search": "The learned potential PET-MAD began 18 scans and 40 guesses with the bonds half made, and refined the lowest, which it also tried at 24 other places. Another learned potential climbed from 32 copies of the lowest tops. DFT tried 3 of the lowest paths, and a lower one may exist. Moves between sites and conformers are taken to be faster than the step. One calculator jumped between all these structures, which is the likely cause of any warning on its trajectory's energy.", "known_errors": ["Against 15 barriers of small molecules on Ru, Rh, Ir and NiAl, derived from measurements (three are those of functionals that match molecular beams, one of them RPBE), the mean absolute error was 0.41 eV (46% of the mean size) in rev-vdW-DF2, 0.50 (55%) in r²SCAN+rVV10, 0.35 (39%) in optB88-vdW and 0.16 (18%) in RPBE. On average rev-vdW-DF2 put the 7 from the gas 0.56 eV (77%) too low, the 5 splittings on the surface 0.29 eV (31%) too low and the 3 recombinations 0.28 eV (22%) too high. In rev-vdW-DF2, 29 differences between them of over 0.2 eV (0.87 on average) were 58% off, and 86% had the right sign. So rev-vdW-DF2 missed our pass mark (0.2 eV and 25%, with differences under 50% off and 85% right in sign). RPBE met it. Trends between faces are barely tested. No measured case had a halogen, a precursor or a large ligand, or was on Mo or a silicide.", "A random 162 steps were searched again on PET-MAD alone, about three times as hard and from another seed. In rev-vdW-DF2 its top was over 0.1 eV lower (about 14% of a typical barrier) in 24, and that much higher in 11. Only 10 of the lower ones were converged saddles that lead to the products, and those were at most 0.5 eV lower.", "As a test of the program alone, VASP made r²SCAN+rVV10 single points on the same structures for 1099 steps of smaller fragments without spin. Its barriers differed from our DFT code's by a mean 0.004 eV (0.6% of their mean size), and by at most 0.03."], "outcome": "The top is a saddle that was converged on DFT's forces, with a negative curvature along its mode. DFT relaxations from its two sides gave the structures before and after it. Those could stop at 0.05 eV/Å, so either may be a shelf and no true minimum.", "top_above_the_reactants_eV": {"rev-vdW-DF2": 0.57, "r²SCAN+rVV10": 0.63, "optB88-vdW": 0.64, "RPBE": 0.46, "range": "0.18 eV, 31% of their mean size (0.07 eV without RPBE)"}, "reaction_energy_eV": {"rev-vdW-DF2": -0.82, "r²SCAN+rVV10": -0.88, "optB88-vdW": -0.8, "RPBE": -1.1, "range": "0.30 eV, 33% of their mean size (0.08 eV without RPBE)", "signs": "agree"}, "rates": {"about": "By transition-state theory, at kT/h over the highest in free energy of the top and the two sides, with no tunnelling, diffusion or count of equivalent paths. Where two fragments meet, a constant is per site, and is to be multiplied by both coverages. The adsorbate's atoms vibrate harmonically on a rigid slab, with imaginary modes and those under 50 cm⁻¹ raised to that, which understates the entropy of what is loosely bound.", "°C": [200, 300, 400], "forward": {"rev-vdW-DF2_zero_point_change_to_the_top_eV": -0.06, "rev-vdW-DF2_prefactor_over_the_top_at_300_°C_per_s": "2.0e+13", "log10_rate_constant_per_s": {"rev-vdW-DF2": [7.8, 8.9, 9.6], "r²SCAN+rVV10": [7.1, 8.3, 9.1], "optB88-vdW": [7.0, 8.2, 9.0], "RPBE": [9.0, 9.8, 10.4], "range": [2.0, 1.6, 1.4], "range_without_RPBE": [0.8, 0.7, 0.6]}}, "backward": {"rev-vdW-DF2_zero_point_change_to_the_top_eV": -0.02, "rev-vdW-DF2_prefactor_over_the_top_at_300_°C_per_s": "3.0e+12", "log10_rate_constant_per_s": {"rev-vdW-DF2": [-2.1, 0.5, 2.3], "r²SCAN+rVV10": [-3.5, -0.7, 1.3], "optB88-vdW": [-2.7, 0.0, 1.9], "RPBE": [-3.9, -1.0, 1.0], "range": [1.8, 1.5, 1.3], "range_without_RPBE": [1.4, 1.2, 1.0]}}}, "in_rev-vdW-DF2": {"apart": {"CCHCHCCHCO*": "C to 3 Rh; C to 1 Rh (×3); C to 2 Rh (×2); O to 1 Rh", "CHCCHCHC*": "C to 3 Rh; C to 1 Rh (×2); C to 2 Rh (×2)", "CO*": "C to 2 Rh"}, "along_the_path": {"before": {"eV_against_the_top_on_the_structures_mesh": -0.05, "parting_C7–C9_Å": 1.54, "bonded": "C to 4 Rh; C to 1 Rh (×3); C to 2 Rh (×2)"}, "top": {"eV_against_the_top_on_the_structures_mesh": 0.0, "parting_C7–C9_Å": 1.73, "bonded": "C to 4 Rh; C to 1 Rh (×2); C to 2 Rh (×3)"}, "after": {"eV_against_the_top_on_the_structures_mesh": -1.01, "parting_C7–C9_Å": 3.45, "bonded": "C to 4 Rh; C to 1 Rh (×2); C to 2 Rh (×2); C to 3 Rh"}}, "at_the_top": {"bonds_to_the_slab_Å": {"C1–Rh(s)": [2.04, 2.07, 2.17, 2.22], "C2–Rh(s)": [2.27], "C4–Rh(s)": [2.26], "C6–Rh(s)": [1.99, 2.08], "C7–Rh(s)": [2.15, 2.35], "C9–Rh(s)": [2.04, 2.07]}, "own_bonds_Å": {"C1–C2": 1.46, "C2–C4": 1.42, "C4–C6": 1.47, "C6–C7": 1.47, "C7–C9": 1.73, "C9–O10": 1.2}, "bader_charge_e": -0.88, "bader_charges_e": {"C1": -0.37, "C2": -0.05, "C4": -0.05, "C6": -0.17, "C7": -0.16, "C9": 0.77, "O10": -1.05}, "work_function_eV": {"clean": 5.15, "with_it": 5.18}, "d_band_centre_of_the_bonded_atoms_when_clean_eV": -1.77, "largest_move_of_a_slab_atom_Å": 0.28, "wavenumbers_cm-1": "324i 131 158 208 261 275 306 327 338 364 430 451 476 537 606 723 781 856 887 933 1024 1073 1081 1152 1299 1327 1648 2962 3044 3058", "structure_Å": "C1 0.00 0.00 0.17; C2 0.70 0.88 1.11; H3 1.43 0.47 1.82; C4 0.16 2.18 1.27; H5 0.40 2.79 2.14; C6 -1.02 2.50 0.45; C7 -2.45 2.60 0.76; H8 -2.76 3.35 1.50; C9 -2.80 1.06 1.45; O10 -2.74 0.93 2.65; Rh(s) -0.80 1.39 -1.30; Rh(s) 1.30 -0.31 -1.40; Rh(s) -0.11 -2.03 0.01; Rh(s) -2.19 -0.39 0.09; Rh(s) 1.63 2.24 -0.44; Rh(s) -0.46 4.03 -0.70; Rh(s) -2.91 3.09 -1.28; Rh(s) -4.31 1.32 0.10"}}, "run_times": ["a search for a fragment's poses with the learned potential PET-MAD (82 atoms): 1,098 s on 16 vCPUs (Intel Xeon).", "a search for a step's saddles with the learned potential PET-MAD (82 atoms): 1,556 s on 16 vCPUs (Intel Xeon).", "rev-vdW-DF2 search for a saddle and its ends in our DFT code, with the learned potential PET-MAD choosing the steps, 2 runs (82 atoms): 658 to 688 s each on 16 vCPUs (AMD EPYC, Intel Xeon).", "rev-vdW-DF2 relaxation of a slab in our DFT code (72 atoms): 34 s on 16 vCPUs (AMD EPYC).", "rev-vdW-DF2 single point on a slab in our DFT code, with a search for lower electronic states, 3 runs (72 to 82 atoms): 25 to 363 s each on 16 vCPUs (AMD EPYC).", "r²SCAN+rVV10 single point on a slab in our DFT code, with a search for lower electronic states, 2 runs (72 to 82 atoms): 122 to 187 s each on 16 vCPUs (AMD EPYC).", "optB88-vdW single point on a slab in our DFT code, with a search for lower electronic states, 2 runs (72 to 82 atoms): 38 to 51 s each on 16 vCPUs (AMD EPYC).", "RPBE single point on a slab in our DFT code, with a search for lower electronic states, 2 runs (72 to 82 atoms): 29 to 54 s each on 16 vCPUs (AMD EPYC).", "searches for saddles and their ends with a learned potential, and not DFT (82 atoms): 19 s on one shared H100.", "rev-vdW-DF2 force constants of an adsorbate by finite differences in our DFT code, 2 runs (82 atoms): 977 to 1,154 s each on 16 vCPUs (Intel Xeon)."]}